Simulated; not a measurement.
{"film": "amorphous In–Ga oxide (In:Ga = 3:1)", "defect": "an oxygen vacancy", "series": "Oxygen vacancies in amorphous In–Ga oxide (In:Ga = 3:1), from site to site", "method": "Plane-wave PAW DFT in our DFT code, at the one k-point (¼, ¼, ¼) and at the film's own fixed lattice. r²SCAN found the structures, with the middle of a smooth cutoff at 330 eV in the searches and then at 540 eV. HSE06, DD-PBE0 and HISS are single points at those structures, at 510 eV. DD-PBE0 has 1/ε∞ = 0.255 of exact exchange, by the film's calculated ε∞, and HISS is a double range-separated hybrid. An even number of electrons was relaxed without spin, and then tested for a lower magnetic state in r²SCAN, but in the hybrids only at saddles with a narrow gap. \"HSE06, relaxed\" is no single point, but has each structure converged again in HSE06. At each charge DFT relaxed starting structures about the site, and for a full shell that stayed there a learned potential proposed more. The lowest form at the site was taken, which needn't be the lowest in the cell. Where hops were searched, it then settled, step by step, into any lower minimum that it reaches with its electrons kept, either over less than 0.2 eV or, if that minimum is no hop away, by a way no higher than its lowest hop. Values are for the settled form unless they say otherwise. A vacancy lies at that O site of the perfect film which is left over when all O are matched to those by the least movement, so it can move while trapped electrons stay on some of the same metals. An ionised one often settles at another site, and its main level then includes that move. Annealing, which wasn't done, would let an ionised one find lower sites and the glass close up further about it, and so raise its levels. A formation energy has the Fermi level at the conduction edge, counts O from ½O₂ and H from ½H₂ at rest, and has Kumagai and Oba's correction for a charge's images. A level (q/q′) is the Fermi level at which those charges tie. Levels are counted from the same method's conduction edge in the perfect cell, with its atoms at rest, so a negative one is in the gap and a positive one in the band. That edge is at Γ, from a 2×2×2 mesh. Electrons that spread over more than a quarter of the atoms are the band's, and give no value. Atoms' shares and charges, lengths and harmonic wavenumbers are r²SCAN's. A free energy adds the ideal gas and three modes for each atom that comes or goes, and no other change in the film's vibrations or edges. To see whether the glass itself had relaxed, each full shell's form was undone, with any missing O put back in the best of up to 25 holes. A form one hop away wasn't, and may include such a gain. It's the end of one of the lowest few hops, and others may end lower. In, Ga and Zn count as bonded to O within 2.65, 2.35 and 2.5 Å, and to H within 2.45, 2.2 and 2.25. A bond to O is broken or made if it passes that by 0.15 Å on both sides. Coordinates are in Å from the O, the vacant site, the H or the middle of two H.", "film's_making": "The film is modelled by 8 cubic, periodic and stoichiometric cells of 180 atoms, with no surface and no hydrogen of their own. A learned potential cooled each from a melt, at 10 K/ps from 1,900 to 700 K, at no pressure. r²SCAN relaxed the cells to zero pressure, though a cube keeps a shear stress of about 1 GPa, and aged them: it put a vacancy (neutral, and +2) or a proton at each O, or a hydride beside each metal atom, relaxed, undid that and relaxed again, and kept any form that was over 0.04 eV lower with no O–O or metal–metal bond. A wider search can still find lower ones. A sputtered or ALD film isn't made so, and its structure may differ.", "known_errors": "At 34 sites r²SCAN's search was repeated with twice the effort and another seed. Of their 60 forms, 49 kept their energy within 0.05 eV. Seven came out lower, by up to 0.4 eV (about 30% of r²SCAN's gap), and four higher, by up to 0.75. Forms in five compositions were relaxed again in cells eight times as large, in r²SCAN at the lower cutoff and with no new search. Some bare vacancies then gave their electrons to the band, and fell by 0.4 to 1.5 eV (30% of r²SCAN's gap or more), so the small cell can hold forms that a film wouldn't. They were all three neutral ones whose filled level lay within 0.3 eV of the conduction edge, three of 13 from there to 0.7, and seven of nine at +1 within 0.6, but none of 13 deeper forms. With electrons kept at the defect, 39 levels moved by 0.05 eV (root mean square; 4% of that gap), and 81 formation energies by 0.06, but 20 others, in which more than five atoms move over 0.5 Å, by 0.18 (15%). At the same structures, 16 r²SCAN levels differed in VASP by 0.04 eV, and 40 formation energies by 0.07 (root mean squares; 3 and 5% of the gap). From each method's conduction edge, 29 levels lay on average 0.57 eV higher in r²SCAN than in the RPA with G₀W₀'s edge, and 0.40 higher in HSE06 (19 and 14% of G₀W₀'s gap). DD-PBE0's and HISS's differed from the RPA's by 2 and 5% of it (root mean squares), though their gaps are 17% wider. Where the ionised vacancy barely stays at its site, how far it settles depends on the search. ", "lab_check": "We found no measured thermodynamic level or formation energy of this defect in an amorphous film, so those and their trends with composition are unchecked. In crystalline ZnO, each method makes the vacancy deep, with no stable +1 charge, as is observed. Its filled level's depth there was 32% (1.0 eV) less than its absorption peak's energy in HSE06, which misses our bar of 0.8 eV, and 9 to 11% less in DD-PBE0 and HISS. With no bar set, 53 neutral vacancies' filled levels in amorphous InGaZnO₄ were compared with the mean optical depths of states in two sorts of transistor, which were put down to vacancies only by comparison with DFT. On average HSE06's were 17 and 31% too shallow, DD-PBE0's 36 and 13% too deep, and HISS's within 15%. HSE06's gap of amorphous InGaZnO₄ is 21% under measured ones, and DD-PBE0's and HISS's are 8 to 9% over.", "cell": {"atoms": "In54 Ga18 O108", "side_Å": 13.35, "film's_density_g/cm³": 6.51}, "site": "cell 3, site 130 (In3), an O that was chosen at random, apart from its cell's others", "that_O_in_the_perfect_film": {"its_metals_(and_how_many_O_each_has)": "In at 2.12 Å (5 O), In at 2.17 Å (6 O), In at 2.17 Å (5 O)", "Bader_charge_e": -1.28, "electron's_potential_energy_over_the_mean_at_O_eV": -0.04, "atoms_within_3.5_Å_xyz": "O 0.00 0.00 0.00; In -0.33 1.85 -0.98; In 1.98 0.45 0.76; In -0.79 -1.79 -0.94; In -2.44 0.50 1.03; O -2.03 -1.66 0.91; O -2.37 1.40 -0.94; O 1.53 2.49 -0.26; O 1.07 1.24 2.62; O 3.03 0.34 -1.07; O 0.86 -2.22 -2.25; O -1.75 -0.85 -2.74"}, "cell's_gap_eV": {"r²SCAN": 1.28, "HSE06": 2.26, "DD-PBE0": 3.0, "HISS": 3.2, "HSE06, relaxed": 2.31}, "calculated_static_permittivity_in_the_correction": 15.0, "charges": [{"charge": "+2", "starting_structures": "27, of which 2 went to another place or bonding", "film's_change": {"furthest_move": "O by 1.50 Å", "move_over_0.5_Å": "2 O and 1 In", "bonds_broken": "3 In–O", "bonds_made": "3 In–O"}, "atoms_within_3.5_Å_xyz": "O 0.06 0.81 1.59; In 2.01 0.70 0.84; In -0.95 -2.06 -1.06; O -1.89 -1.59 0.77; In -0.42 2.31 -1.18; In -2.35 0.53 1.07; O -2.19 1.29 -0.92; O 1.45 2.56 -0.30; O 2.93 0.39 -0.99; O 0.78 -2.18 -2.26; O -1.77 -0.97 -2.78", "formation_energy_eV": {"r²SCAN": 3.49, "HSE06": 3.71, "DD-PBE0": 4.38, "HISS": 5.01, "HSE06, relaxed": 3.75}, "of_which_the_images'_correction_in_r²SCAN_eV": 0.27, "a_lower_form_one_hop_away": {"hop": "the vacancy moves", "barrier_in_r²SCAN_eV": 0.35, "formation_energy_eV": {"r²SCAN": 2.54, "HSE06": 2.62, "DD-PBE0": 3.28, "HISS": 3.7, "HSE06, relaxed": 2.65}}}, {"charge": "+1", "starting_structures": "3, of which 1 gave electrons to the conduction band", "trapped_electrons": {"of_the_highest_filled_level": "In with 4 O has 17% (and gains 0.32 e), In with 5 O has 10% (and gains 0.20 e), In with 4 O has 6% (and gains 0.14 e)", "closest_of_those_metals": "In–In at 3.33 Å, against 3.21 in the perfect film"}, "film's_change": {"furthest_move": "In by 0.24 Å"}, "trapped_electrons'_Kohn–Sham_level_eV": {"r²SCAN": -0.36, "HSE06": -0.74, "DD-PBE0": -1.4, "HISS": -1.17, "HSE06, relaxed": -0.8}, "formation_energy_eV": {"r²SCAN": 3.92, "HSE06": 3.95, "DD-PBE0": 4.3, "HISS": 4.83, "HSE06, relaxed": 3.98}, "of_which_the_images'_correction_in_r²SCAN_eV": 0.1}, {"charge": "0", "starting_structures": "34, of which 9 gave electrons to the conduction band", "trapped_electrons": {"of_the_highest_filled_level": "In with 4 O has 20% (and gains 0.65 e), In with 5 O has 9% (and gains 0.28 e), In with 4 O has 7% (and gains 0.22 e)", "closest_of_those_metals": "In–In at 3.00 Å, against 3.21 in the perfect film"}, "film's_change": {"furthest_move": "In by 0.33 Å"}, "atoms_within_3.5_Å_xyz": "In -0.23 1.56 -0.85; In 2.04 0.47 0.78; In -0.86 -1.82 -1.01; O -1.96 -1.55 0.83; In -2.57 0.57 1.04; O -2.35 1.37 -0.94; O 1.60 2.50 -0.25; O 1.04 1.23 2.60; O 3.04 0.32 -1.06; O 0.85 -2.20 -2.23; O -1.77 -0.88 -2.77; O 0.34 1.88 -2.87", "trapped_electrons'_Kohn–Sham_level_eV": {"r²SCAN": -0.46, "HSE06": -0.9, "DD-PBE0": -1.57, "HISS": -1.33, "HSE06, relaxed": -1.03}, "formation_energy_eV": {"r²SCAN": 3.81, "HSE06": 3.62, "DD-PBE0": 3.66, "HISS": 4.12, "HSE06, relaxed": 3.62}}], "level_(+2/0)_from_the_conduction_edge_eV": {"r²SCAN": 0.16, "HSE06": -0.04, "DD-PBE0": -0.36, "HISS": -0.45, "HSE06, relaxed": -0.07}, "that_level_with_the_lower_forms_one_hop_away_eV": {"r²SCAN": 0.64, "HSE06": 0.5, "DD-PBE0": 0.19, "HISS": 0.21, "HSE06, relaxed": 0.48}, "stable_charge_at_the_conduction_edge,_before_any_hop": {"r²SCAN": "+2", "HSE06": "0", "DD-PBE0": "0", "HISS": "0", "HSE06, relaxed": "0"}, "those_methods_agree_on_it": false, "levels_with_every_charge_at_the_chosen_site_eV": {"(+2/+1)": {"r²SCAN": 0.43, "HSE06": 0.24, "DD-PBE0": -0.08, "HISS": -0.18, "HSE06, relaxed": 0.23}, "(+1/0)": {"r²SCAN": -0.1, "HSE06": -0.33, "DD-PBE0": -0.65, "HISS": -0.71, "HSE06, relaxed": -0.36}}, "correlation_energy_U_there,_the_second_electron's_level_less_the_first's_eV": {"r²SCAN": -0.53, "HSE06": -0.57, "DD-PBE0": -0.57, "HISS": -0.53, "HSE06, relaxed": -0.58}, "notes": ["At charge +1, in r²SCAN, the highest filled level lies over the conduction edge or within 0.6 eV of it, so in a larger cell the band may take its electrons.", "In HSE06, DD-PBE0, HISS and relaxed HSE06, the other charge is the stable one after that hop."], "note_on_the_runs": "A run of rough relaxations has up to four, with the time of all and the steps of the longest.", "run_times": ["rough r²SCAN relaxations of a search, in our DFT code, 25 runs (179 to 180 atoms): 38 to 654 s each on 8 vCPUs (AMD EPYC, Intel Xeon).", "relaxations with a learned potential, and not DFT, 2 runs (179 atoms): 6 to 8 s each on one shared H100.", "r²SCAN relaxation and single point, in our DFT code, 4 runs (179 to 180 atoms): 325 to 953 s each on 8 vCPUs (AMD EPYC, Intel Xeon).", "single points in HSE06, DD-PBE0, HISS, with the search for lower states, in our DFT code, 3 runs (179 atoms): 42 to 167 s each on one H100.", "HSE06 relaxation and single point, in our DFT code, 3 runs (179 atoms): 24 to 69 s each on one H100.", "rough r²SCAN relaxations of a search, in our DFT code, 3 runs (179 atoms): 146 to 273 s each on 4 vCPUs (AMD EPYC).", "the molecule O₂ in each method, in our DFT code (2 atoms): 43 s on one H200.", "r²SCAN force constants by finite differences, in our DFT code (180 atoms): 446 s on 8 vCPUs (Intel Xeon).", "single points in HSE06, DD-PBE0, HISS, with the search for lower states, in our DFT code (180 atoms): 824 s on 16 vCPUs (AMD EPYC).", "HSE06 relaxation and single point, in our DFT code (180 atoms): 433 s on 16 vCPUs (AMD EPYC).", "single points in r²SCAN, HSE06, DD-PBE0, HISS, with the search for lower states, in our DFT code (180 atoms): 4,662 s on 32 vCPUs (Intel Xeon).", "single points in HSE06, with the search for lower states, in our DFT code (180 atoms): 46 s on one H100."]}